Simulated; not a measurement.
{"material": "amorphous Ge₄₅Se₅₅", "family": "infrared chalcogenide glasses", "design": {"base": "Ge", "second": "Se", "second_percent": 55, "third": null, "third_percent": 0, "fourth": null, "fourth_percent": 0}, "nominal_atomic_percent": {"Ge": 45.0, "Se": 55.0}, "method": "One cell of this glass, which learned potentials quenched from the melt and DFT then relaxed. One cell's values scatter about the glass's. The melts were cooled under a load, which was chosen to bring six trial glasses near their measured densities. So fast a quench leaves more disorder than a real glass has, and the composition may really crystallise or unmix. VASP then calculated the cells in r²SCAN+rVV10 at one k-point, without spin. A cell counts as relaxed if no force is over 0.15 eV/Å. A learned potential proposes how the ions follow a strain or a field, and directions in which it slides are pinned. That can leave one cell's modulus a fifth too high. The moduli are Voigt's averages, an upper bound. Neighbours are counted within 0.4 Å of the sum of their covalent radii but not across four-membered rings, and their means are over the atoms. The mean bond length averages each kind of bond's median. The formation energy is from the elements' crystals and molecules, whose runs had their own cutoff and k-meshes, with no correction. The electrons' responses are plain r²SCAN's. The spectrum is of independent electrons on a finer mesh, with the empty bands raised by HSE06's shift. Tauc's line is fitted where α is 100,000 to 400,000 per cm. The index is at 1550 nm, from that spectrum alone. The index leaves out the defects' absorption, below the Tauc gap or under 0.25 eV in r²SCAN. A nearly gapless cell's index can be a fifth from the others'.", "check_against_measurements": {"summary": "Against measurements on chalcogenide films and glasses, this method's mean error, and its root-mean-square error in a change, were: density 3% low and 4% (32 cases, and 1 with no value); Young's modulus 14% low and 20% (32 cases); index 7% high and 11% (18 cases); dielectric constant κ 4% high and 24% (8 cases, and 2 with no value); Tauc gap 22% low and 29% (27 cases). Over amorphous materials of all sorts, they were 1% high and 2% for 50 bond lengths, and 1% high and 13% for 53 coordination numbers. Between like materials the Tauc gap did no better than predicting no change. There were too few cases to judge dielectric constant κ. No formation energy or thermal conductivity was compared.", "properties": {"density": {"bar": "met", "least_change_taken_as_resolved": "10%"}, "Young's modulus": {"bar": "missed, with an error in a change of 20%, against a bar of 13% and 44% for predicting no change", "least_change_taken_as_resolved": "22%"}, "refractive index": {"bar": "missed, with an error in a change of 11%, against a bar of 3.5% and 22% for predicting no change", "least_change_taken_as_resolved": "13%"}, "mean bond length": {"bar": "missed, with an error in a change of 2.7% among films, against a bar of 2% and 22% for predicting no change", "least_change_taken_as_resolved": "4%"}, "mean coordination number": {"bar": "missed, with an error in a change of 13% (15% among films), against a bar of 10% and 69% for predicting no change", "least_change_taken_as_resolved": "17%"}}, "failed": {"Tauc gap, between like materials": "an error in a change of 29%, against a bar of 9% and 24% for predicting no change"}}, "atoms_in_the_cell": {"Ge": 45, "Se": 55}, "density_g_per_cm3": 4.575, "youngs_modulus_gpa": 25.596, "mean_coordination": 2.88, "mean_bond_length_angstrom": 2.458, "formation_energy_ev_per_atom": -0.146, "static_dielectric_constant": 16.877, "refractive_index": 3.074, "tauc_gap_ev": 1.087, "bulk_modulus_gpa": 17.045, "shear_modulus_gpa": 10.241, "electronic_dielectric_constant": 8.813, "hse06_gap_between_levels_at_gamma_ev": 1.327, "failures": [], "structure_from_the_learned_potential": {"cubic_cell_side_angstrom": 13.975, "positions_angstrom": {"Ge": [[7.155, 10.279, 4.298], [10.346, 4.723, 13.372], [5.605, 7.261, 5.675], [0.328, 1.263, 5.179], [0.476, 13.515, 7.021], [6.556, 5.773, 3.613], [0.684, 9.811, 12.437], [8.952, 10.209, 1.201], [3.801, 3.698, 13.35], [9.479, 4.265, 2.462], [8.98, 4.346, 5.905], [5.064, 0.128, 12.932], [12.195, 10.712, 9.583], [1.529, 5.254, 12.105], [11.272, 0.634, 8.461], [1.846, 1.371, 3.146], [2.726, 10.994, 10.168], [11.209, 11.968, 13.685], [11.895, 7.834, 6.857], [6.686, 5.812, 0.375], [0.483, 3.61, 0.673], [12.174, 11.245, 1.878], [11.764, 4.833, 10.603], [5.844, 0.021, 9.963], [3.506, 1.331, 6.262], [2.417, 7.738, 1.132], [13.564, 11.208, 7.441], [7.544, 9.289, 7.703], [6.423, 12.974, 5.992], [7.057, 6.582, 9.134], [7.619, 12.004, 12.303], [2.147, 8.499, 4.739], [9.762, 2.612, 7.777], [1.24, 8.079, 8.816], [13.048, 0.441, 1.353], [7.597, 11.709, 7.872], [6.289, 5.356, 11.274], [6.65, 1.663, 8.257], [11.032, 10.113, 12.037], [4.008, 11.171, 3.054], [10.025, 11.712, 8.559], [2.065, 5.794, 7.578], [12.96, 4.613, 4.104], [0.478, 10.307, 2.333], [13.278, 3.777, 7.652]], "Se": [[9.055, 12.559, 0.656], [6.844, 9.566, 2.04], [1.735, 2.915, 6.176], [10.647, 9.687, 2.783], [6.069, 11.65, 9.736], [1.948, 3.703, 2.54], [12.447, 2.719, 1.59], [8.128, 3.025, 9.498], [12.075, 13.267, 3.173], [7.736, 4.171, 12.938], [10.604, 5.62, 4.323], [0.08, 5.108, 10.05], [11.098, 12.944, 6.74], [7.535, 3.529, 4.075], [6.906, 5.412, 7.024], [8.114, 12.394, 4.316], [1.934, 10.228, 7.847], [4.841, 2.896, 7.381], [2.062, 10.295, 0.406], [12.242, 2.484, 5.299], [3.694, 0.295, 10.948], [2.848, 13.374, 7.462], [4.642, 3.721, 10.911], [11.226, 2.949, 11.855], [8.385, 6.511, 1.963], [3.938, 8.592, 2.926], [4.728, 1.705, 0.609], [4.017, 0.786, 3.988], [13.769, 5.693, 13.892], [5.441, 11.87, 13.544], [9.029, 9.092, 13.091], [0.444, 7.928, 2.791], [3.27, 6.208, 5.45], [13.637, 0.849, 8.899], [12.783, 8.291, 9.233], [12.738, 8.764, 13.19], [1.679, 11.432, 4.013], [5.028, 10.572, 5.345], [8.932, 8.056, 9.227], [5.752, 7.23, 12.705], [12.287, 13.955, 13.132], [2.236, 8.48, 11.117], [7.205, 0.615, 11.886], [1.477, 2.699, 12.664], [0.478, 11.745, 11.122], [10.99, 4.793, 8.321], [5.02, 5.108, 1.868], [1.412, 0.08, 1.214], [10.189, 13.448, 10.262], [5.436, 8.245, 8.453], [13.785, 6.03, 6.301], [12.878, 9.793, 5.655], [8.043, 0.987, 6.528], [8.376, 8.624, 5.534], [10.544, 6.495, 11.667]]}}, "structure_relaxed_by_dft": {"cubic_cell_side_angstrom": 14.032, "positions_angstrom": {"Ge": [[7.051, 10.337, 4.355], [10.352, 4.752, 13.473], [5.598, 7.233, 5.779], [0.255, 1.239, 5.132], [0.291, 13.612, 7.027], [6.713, 5.808, 3.729], [0.684, 9.968, 12.413], [8.906, 10.278, 1.265], [3.877, 3.585, 13.508], [9.637, 4.23, 2.466], [9.115, 5.001, 6.061], [5.152, 0.028, 12.987], [12.308, 10.87, 9.597], [1.664, 5.266, 12.186], [11.107, 0.837, 8.342], [1.853, 1.241, 3.147], [2.924, 10.931, 10.161], [11.194, 11.921, 13.686], [11.906, 7.933, 6.744], [6.737, 5.819, 0.468], [0.588, 3.572, 0.672], [12.199, 11.194, 1.809], [11.909, 4.859, 10.739], [5.989, 0.084, 10.019], [3.445, 1.256, 6.351], [2.368, 7.624, 1.196], [13.643, 11.253, 7.454], [7.536, 9.314, 7.796], [6.407, 13.057, 6.076], [6.932, 6.63, 9.238], [7.755, 12.026, 12.354], [2.116, 8.479, 4.784], [9.729, 2.901, 7.658], [1.131, 8.127, 8.826], [13.158, 0.346, 1.277], [7.714, 11.745, 7.826], [6.208, 5.422, 11.363], [6.699, 1.741, 8.315], [10.828, 10.174, 11.915], [3.955, 11.173, 3.094], [10.158, 11.816, 8.462], [2.039, 5.844, 7.611], [13.238, 4.596, 4.035], [0.439, 10.249, 2.302], [13.386, 3.828, 7.63]], "Se": [[9.068, 12.626, 0.697], [6.809, 9.568, 2.102], [1.758, 2.896, 6.036], [10.623, 9.747, 2.832], [6.259, 11.781, 9.765], [2.15, 3.558, 2.472], [12.613, 2.646, 1.573], [8.184, 3.108, 9.556], [12.144, 13.262, 3.083], [7.725, 4.254, 12.951], [11.061, 5.734, 3.845], [0.16, 5.171, 10.173], [11.058, 13.19, 6.625], [7.816, 3.703, 4.35], [6.725, 5.364, 7.223], [7.966, 12.472, 4.265], [1.899, 10.256, 7.846], [4.812, 2.856, 7.388], [2.046, 10.157, 0.41], [12.282, 2.576, 5.344], [3.811, 0.249, 10.995], [2.653, 13.497, 7.656], [4.633, 3.705, 11.012], [11.358, 2.991, 12.02], [8.481, 6.522, 1.984], [3.903, 8.57, 2.975], [4.765, 1.543, 0.65], [3.96, 0.524, 4.127], [13.95, 5.699, 14.001], [5.531, 11.804, 13.512], [8.978, 9.107, 13.259], [0.384, 7.888, 2.845], [3.266, 6.148, 5.482], [13.481, 0.947, 8.873], [12.691, 8.388, 9.132], [12.738, 8.95, 13.062], [1.597, 11.398, 4.006], [4.932, 10.598, 5.424], [8.896, 7.993, 9.287], [5.645, 7.209, 12.914], [12.412, 13.854, 13.125], [2.141, 8.474, 11.144], [7.304, 0.604, 12.011], [1.58, 2.682, 12.705], [0.909, 11.986, 11.268], [11.154, 4.865, 8.475], [5.185, 4.983, 2.004], [1.465, 14.026, 1.148], [10.073, 13.616, 10.118], [5.382, 8.382, 8.602], [13.861, 6.115, 6.314], [12.793, 9.953, 5.622], [8.072, 0.948, 6.618], [8.326, 8.688, 5.58], [10.658, 6.522, 11.795]]}}, "run_times": ["melt and quench on a learned NEP in LAMMPS, and an anneal on PET-MAD-S 1.6, 6 runs (100 atoms): 1,079 to 1,331 s each on 4 vCPUs (AMD EPYC).", "r²SCAN+rVV10 relaxation in VASP, 6 runs (100 atoms): 503 to 669 s each on 16 vCPUs (AMD EPYC, Intel Xeon).", "r²SCAN response to a field in VASP, 4 runs (100 atoms): 1,358 to 2,165 s each on 16 vCPUs (AMD EPYC, Intel Xeon).", "r²SCAN+rVV10 force constants in VASP, 4 runs (100 atoms): 426 to 824 s each on 16 vCPUs (AMD EPYC, Intel Xeon).", "r²SCAN+rVV10 elastic constants in VASP, 6 runs (100 atoms): 595 to 1,109 s each on 16 vCPUs (AMD EPYC).", "HSE06 levels in VASP, 4 runs (100 atoms): 145 to 193 s each on 16 vCPUs (AMD EPYC).", "r²SCAN optical spectrum in VASP, 4 runs (100 atoms): 332 to 570 s each on 16 vCPUs (AMD EPYC)."]}